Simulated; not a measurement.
{"formula": "Sr2Ag2Zn", "space_group": "C2/m", "property": "orbital make-up of the electronic states", "method": {"name": "r²SCAN, with Löwdin's projections of the states", "program": "our DFT code", "known_error": "In our tests on 61 crystals, our DFT code and VASP agreed within 0.05 eV on a centre and 1 point on a share nine times in ten, but another choice of orbitals often changes a share by 10 to 60% of itself, and typically moves a centre by 0.1 eV, or by 0.3 for an early metal's d and 0.7 for a metal's p."}, "notes": ["Our DFT code projects the states on free atoms' orbitals, made orthogonal by Löwdin's method, and our own script averages over energy, so counts and shares are approximate.", "A shell's centre is the mean energy of the middle 80% of its filled states, over all its element's atoms, and its marks are the means around their 10% and 90% points. Its count includes its share of the bonds, so a formally empty shell has one too.", "In our tests against measurement (in arXiv:1505.05245 and arXiv:2007.11150), r²SCAN put the d states of Zn and Cd 1.6 to 3.2 eV too high.", "Energies are from the Fermi level, and states are counted down to −12 eV, or −17 for Zn 3d. A shell may have gaps between its marks, so its centre is a mean and needn't be a level. Weight in a distant band can pull a mark far out, and the centre too.", "Densities of states are of both spins, and are converged to about 5%, except beside narrow peaks and in dips. Those at the Fermi level are averaged over about 0.1 eV, so beside a steep edge they take in its tail.", "The empty d shell of Sr is projected on for the shares, and not for the counts.", "The d shell of Sr is wide enough to take in part of the neighbours' states, so its weight at the Fermi level can be too high."], "caution": "Some of these results are doubtful; see the notes after them.", "values": {"filled_shells": {"Ag 4d": {"electrons_per_atom": 9.9, "centre_eV": -5.06, "lower_mark_eV": -5.6, "upper_mark_eV": -4.6}, "Zn 3d": {"electrons_per_atom": 10.0, "centre_eV": -7.49, "lower_mark_eV": -7.6, "upper_mark_eV": -7.3}}, "states_at_the_fermi_level_per_eV_per_atom": 0.46, "mean_states_per_eV_per_atom_in_ranges_from_the_fermi_level": {"−1.5 to 0 eV": 0.39, "−0.3 to 0 eV": 0.48, "0 to 0.3 eV": 0.58, "0 to 1.5 eV": 0.7}, "shares_at_the_fermi_level_percent": {"Sr 4d": 51, "Ag 4d": 2, "the rest": 47}, "states_at_the_fermi_level_per_eV_per_atom_of_its_element": {"Sr 4d": 0.58, "Ag 4d": 0.026, "Zn 3d": 0.004}}, "structure": {"cell": {"a": 11.531, "b": 4.648, "c": 11.663, "beta": 118.35}, "sites": [["Sr", "4i", 0.0174, 0, 0.3403], ["Sr", "4i", 0.1957, 0, 0.1153], ["Ag", "4i", 0.3518, 0, 0.439], ["Ag", "4i", 0.4948, 0, 0.12], ["Zn", "4i", 0.2738, 0, 0.6481]], "relaxed_in": "r²SCAN", "starting_structure": "a calculated one from the Alexandria database"}, "ground_state": {"method": "r²SCAN", "program": "our DFT code", "energy_above_hull_meV_per_atom": 9, "magnetic_order": "none"}, "notes_on_the_results": {"notes": ["Within 1.5 eV of the Fermi level the density of states, per eV and atom and averaged over about 0.1 eV, is highest (0.90) at +0.50 eV. Within 1.5 eV of the Fermi level it is lowest (0.32) at −0.65 eV.", "The rest of the states lies in shells that aren't named, such as most elements' outer s, or in no orbital, as between the atoms. At the Fermi level it is so large that the named shells are a poor description. Most metals' empty p shells aren't projected on, so their neighbours' counts and shares take in part of that weight."]}, "run_times": {"this_property": ["Our DFT code, r²SCAN single point with density of states, 2 runs (10 atoms, 9×9×9 k-mesh, 16×16×16 k-mesh for the density of states): 2.5 to 3.7 min each on 16 vCPUs (AMD EPYC).", "Of these, the runs added for the analysis of the shells used 59 vCPU-minutes.", "Of these, the runs added for the analysis of the Fermi level used 39 vCPU-minutes."]}}